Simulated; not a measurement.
{"formula": "CaMoN3", "space_group": "C2/m", "property": "Seebeck coefficient against doping and temperature", "of": {"carriers": "holes"}, "method": {"name": "Boltzmann equation at a constant relaxation time, on HSE06's bands with spin–orbit coupling, as our own script fitted them to its levels and r²SCAN's", "program": "The DFT code and BoltzTraP2 26.3.1", "known_error": "In our only tests with gaps over 1 eV in r²SCAN, on three oxides and TiCoSb, whose gaps reach 2.2 eV, it fell short of all 14 measured coefficients, typically by a third."}, "notes": ["BoltzTraP2 interpolated the bands from 378 k-points that symmetry leaves distinct, and misses further points near the edges by about 1 meV.", "Each mass is that of one parabolic band with as many holes and the same conductivity or Seebeck coefficient.", "While one sign of carrier conducts, the coefficient depends on how the relaxation time changes with energy, and not on its length. The second set of values has scattering in proportion to the density of states, which in doped crystals missed measurements by more, nearly always falling short, and sometimes had the wrong sign.", "Doping only moves the Fermi level in the static crystal's bands, which is crude at 10²¹ per cm³. Phonon drag and polarons are left out, and whether the crystal can be so doped or so heated isn't calculated.", "The remaining notes are on the crystal's structure and ground state.", "The gap in r²SCAN is typically 20 to 30% too narrow, by our tests."], "caution": "Some of these results are doubtful; see the notes after them.", "values": {"net_doping_per_cm3": [1e+18, 1e+19, 1e+20, 1e+21], "seebeck_coefficient_microvolt_per_K": {"300 K": [784, 585, 387, 186], "600 K": [816, 618, 419, 216], "900 K": [827, 631, 432, 229]}, "seebeck_coefficient_with_scattering_by_density_of_states_microvolt_per_K": {"300 K": [801, 603, 405, 214], "600 K": [847, 649, 450, 248], "900 K": [856, 659, 460, 257]}, "seebeck_coefficient_by_axis_microvolt_per_K": {"best conducting": {"300 K": [801, 602, 403, 198], "600 K": [820, 622, 422, 218], "900 K": [823, 626, 427, 223]}, "second": {"300 K": [768, 570, 372, 173], "600 K": [813, 615, 416, 216], "900 K": [833, 637, 438, 238]}, "third": {"300 K": [742, 543, 345, 144], "600 K": [788, 590, 392, 192], "900 K": [810, 624, 426, 228]}}, "conductivity_over_relaxation_time_1e18_per_ohm_m_s": {"300 K": [0.011, 0.11, 1.1, 11], "600 K": [0.01, 0.1, 1.0, 9.9], "900 K": [0.0094, 0.094, 0.93, 9.2]}, "conductivity_over_relaxation_time_by_axis_1e18_per_ohm_m_s": {"best conducting": {"300 K": [0.016, 0.16, 1.6, 17], "600 K": [0.016, 0.16, 1.6, 16], "900 K": [0.015, 0.15, 1.5, 15]}, "second": {"300 K": [0.015, 0.15, 1.5, 14], "600 K": [0.013, 0.13, 1.3, 13], "900 K": [0.012, 0.12, 1.2, 12]}, "third": {"300 K": [0.00085, 0.0085, 0.084, 0.72], "600 K": [0.0006, 0.006, 0.059, 0.55], "900 K": [0.00052, 0.0051, 0.051, 0.48]}}, "undoped_seebeck_coefficient_microvolt_per_K": {"900 K": 122}, "undoped_seebeck_coefficient_with_scattering_by_density_of_states_microvolt_per_K": {"900 K": 147}, "undoped_seebeck_coefficient_by_axis_microvolt_per_K": {"best conducting": {"900 K": 170}, "second": {"900 K": 167}, "third": {"900 K": -675}}, "undoped_conductivity_over_relaxation_time_1e18_per_ohm_m_s": {"900 K": 0.00059}, "undoped_conductivity_over_relaxation_time_by_axis_1e18_per_ohm_m_s": {"best conducting": {"900 K": 0.00092}, "second": {"900 K": 0.00076}, "third": {"900 K": 9.8e-05}}, "undoped_carriers_of_each_sign_per_cm3": {"900 K": 3.5e+16}, "fermi_level_below_the_valence_band_top_eV": {"300 K": [-0.18, -0.12, -0.06, 0.01], "600 K": [-0.4, -0.28, -0.16, -0.03], "900 K": [-0.62, -0.44, -0.26, -0.07]}, "conductivity_mass_in_electron_masses": {"300 K": [2.7, 2.7, 2.7, 2.7], "600 K": [2.8, 2.8, 2.8, 2.8], "900 K": [3.0, 3.0, 3.0, 3.1]}, "seebeck_mass_in_electron_masses": {"300 K": [9.5, 9.5, 9.4, 8.5], "600 K": [6.1, 6.1, 6.0, 5.5], "900 K": [4.5, 4.5, 4.5, 4.1]}, "highest_power_factor_over_relaxation_time_1e10_W_per_m_K2_s": {"300 K": 36, "600 K": 46, "900 K": 48}, "doping_at_that_power_factor_per_cm3": {"300 K": 1e+21, "600 K": 1e+21, "900 K": 1e+21}, "seebeck_coefficient_at_that_power_factor_microvolt_per_K": {"300 K": 186, "600 K": 216, "900 K": 229}, "gap_of_these_bands_eV": 1.73}, "structure": {"cell": {"a": 12.263, "b": 3.693, "c": 6.378, "beta": 104.81}, "sites": [["Ca", "4i", 0.1234, 0, 0.3312], ["Mo", "4i", 0.3492, 0, 0.1418], ["N", "4i", 0.1783, 0, 0.9859], ["N", "4i", 0.3437, 0, 0.415], ["N", "4i", 0.4973, 0, 0.8916]], "relaxed_in": "r²SCAN", "starting_structure": "a calculated one from the Materials Project"}, "ground_state": {"method": "r²SCAN", "program": "dft", "energy_above_hull_meV_per_atom": 115, "magnetic_order": "none"}, "notes_on_the_results": {"notes": ["The bands are r²SCAN's, corrected by a fit to HSE06's own levels at 56 k-points. Near the edges the fit misses a point that is left out of it by about 4 meV, on average.", "The bands have a gap of 1.73 eV, against a gap of 1.17 eV in r²SCAN with spin–orbit coupling.", "Within 0.3 eV of their top, the valence bands have maxima at a point near k = (0.03, 0.27, −0.02) (2 valleys). Here k is in the reciprocal axes of the conventional cell. Valleys with a barrier of under 15 meV between them count as one.", "The undoped values hang on the gap, and the coefficient above all on the assumption that electrons and holes have the same relaxation time. At 900 K they hold only for a perfect crystal, since a real one's defects can outnumber so few carriers. At 900 K the coefficient can be tens of μV/K off, since the sums count no state over 18 kT from the Fermi level. At 300 and 600 K the gap is too wide for the sums to give them.", "The values without an axis are for grains of all orientations side by side. In so low a symmetry the axes are the conductivity's principal ones, which are found anew at each doping and temperature. It can conduct under 5% as well along the third as it does at best, so the coefficient there is of little use.", "The highest power factor is sought among the dopings of 10¹⁷ to 10²¹ per cm³ that give the coefficient the carriers' own sign, and leave the Fermi level within 0.5 eV of the gap. At 300, 600 and 900 K it is still rising at one of those limits.", "The remaining notes are on the crystal's structure and ground state.", "Learned potentials relaxed some other structures of this formula and put them higher, and DFT didn't calculate them, so one may still be lower."]}, "run_times": {"this_property": ["r²SCAN+SOC single point with band energies, 7 runs (10 atoms, 72 k-points): from 7 s (bands at 13 k-points) to 31 s (bands at 147 k-points) on 16 vCPUs, summing to 1.8 min.", "Gaussian-process model of a hybrid's correction to the bands, 3 runs: 1 to 2 s each on 4 vCPUs (AMD EPYC), summing to 5 s.", "HSE06+SOC single point with band energies, 2 runs (10 atoms, 36 k-points, light settings): 74 s (bands at 19 k-points) and 95 s (bands at 24 k-points) on 16 vCPUs (Intel Xeon).", "BoltzTraP2, band interpolation and Boltzmann transport (10 atoms, 5 bands, 378 irreducible k-points): 5 s on 4 vCPUs (AMD EPYC).", "BoltzTraP2, band interpolation and search for valleys (10 atoms, 5 bands, 378 irreducible k-points): 4 s on 4 vCPUs (AMD EPYC).", "Together these used 75 vCPU-minutes."]}}